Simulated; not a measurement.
{"property": "hyperfine couplings of a paramagnetic defect, as ESR and ENDOR would see them", "host": "β-Ga₂O₃", "formula": "Ga2O3", "defect": "Fe on a site of Ga next to Zn on a site of Ga", "symbol": "Fe_Ga–Zn_Ga", "charge": -1, "spin_S": "5/2", "lies_on": "site 1 of Ga's 2 kinds (4 O at a mean 1.84 Å in the crystal) and site 2 of Ga's 2 kinds (6 O at a mean 2.00 Å in the crystal)", "method": "Every coupling is calculated by DFT, and not measured, in the plane-wave PAW program VASP 6.6.1 (a patched build), with the tensors as in Szász, Hornos, Marsman and Gali (Phys. Rev. B 88, 075202). Each is under its method's name: the screened hybrid HSE06; DD-PBE0, an unscreened hybrid with a share of 1/ε∞ = 0.265 of exact exchange (with ε∞ from r²SCAN in our DFT code); the meta-GGA r²SCAN; or the GGA PBEsol. With less exact exchange a trapped carrier tends to spread further. The cell has 170 sites, on r²SCAN's lattice from our DFT code, with the Γ point alone, a cutoff of 405 eV and the PAW files Fe_pv, Ga_d_GW, O and Zn_GW. The starting structure and the spin came from an earlier search over sites, shapes and spins, in r²SCAN and HSE06 in our DFT code. HSE06 relaxed it at that spin, aiming at forces under 0.05 eV/Å. Each method was then made self-consistent at that one structure and spin, from HSE06's orbitals. The contact term includes VASP's perturbative term for the core's polarisation at Fe and O, which VASP finds with a GGA's potential in every method. It leaves out the frozen core's polarisation at Ga and Zn. No zero-field splitting is given, since this method can't give one for spins on heavier atoms or on separate anions. The calculation is scalar-relativistic, with no spin–orbit coupling, and so has no g shift and no orbital term. It has no vibrations either. Nuclear spins, moments and abundances are from EasySpin's table, after Stone (IAEA INDC(NDS)-0658 and 0650). For Zn the quadrupole moment is from Stone's later table (INDC(NDS)-0833).", "lab_check": "For transition-metal guests' own nuclei, the method missed its check against 28 measured couplings: HSE06's median error in a coupling's size was 39%, with 8 within 30%. DD-PBE0's was 39%, r²SCAN's 51% and PBEsol's 48%. Even the 16 d³ and d⁵ ions of V to Fe, which have little orbital moment, were all too small in size in HSE06, by 30 to 57%. The 5 d⁷ and d⁸ ions of Co, Ni and Cu, whose orbital term is left out, were all too large, by 15 to 216%. For nuclei other than transition-metal guests' own, the method passed its check against 73 measured couplings of 45 centres: HSE06's median error in a coupling's size was 7%, with 65 within 30%. DD-PBE0's was 7%, r²SCAN's 10% and PBEsol's 19%. HSE06's median error in 16 measured quadrupole couplings' sizes was 8%, and 58 of 71 centres had the point group of their source's model. Signs weren't checked, and many of the measured values were read from abstracts or from others' tables. Another 8 measured centres have no finished calculation.", "known_error": "In tests in HSE06 on a few centres, the largest coupling of the atom with the most spin changed by up to 7% in a cell twice as large (5 centres, in SiC, AlN, Si₃N₄ and HfO₂), by up to 3% with a higher cutoff and finer grids (9 centres), and by under 1% when relaxed further (10). In the first two of those tests, weaker couplings changed by up to 11% and 6%. All of those were at the Γ point. For five more centres in smaller cells of InGaZnO₄, In₂O₃ and ZnO, three of them at a mean-value point, the higher cutoff and finer grids changed none by over 4%. In narrower gaps the spin reaches further, and the errors are larger: for Se⁺ in Si, in PBEsol, 512 sites on a mesh changed the nearest Si's coupling by about 20%, and a weaker one by over a factor of two. Each PAW file was tested on a few small radicals or free ions, against all-electron X2C in PySCF in the same functional, with the coupling's operator by our own code. Each isotope below has VASP's error in a for the worst test with s-like spin, and for the worst with pure p or d spin, whose a comes from polarisation alone, where there was such a test. Those errors are percentages of the all-electron HSE06 value, and a positive one lies on the side away from zero. With p or d spin, much of r²SCAN's and PBEsol's difference from HSE06 in a is this error in the core's treatment, so b and the atoms' spins compare the functionals more fairly. The field gradients weren't tested in that way. Quadrupole couplings of B, Zn, Ga, Ge and In may be somewhat off. Searching 61 defects again, with three times the random moves, found a lower state at 7 of their 183 stable charges (4%).", "definitions": "Couplings are for H = S·A·I, with the state's whole spin S, and include the sign of the isotope's magnetic moment. The isotropic part a is the contact term. The axial part b is half of the dipolar principal value of largest size, so an axial tensor has a + 2b along its axis and a − b across it. At g = 2, 28.0 MHz splits a line by 1 mT. Vzz is the electric field gradient's principal value of largest size, and η is |Vxx − Vyy|/|Vzz|. In the methods other than HSE06, b and Vzz are from the principal values whose axes lie nearest to HSE06's. An atom's spin is the net spin, in electrons, of all the space that is nearer to it than to any other atom, so a vacancy's is shared among its neighbours. The parts by angular momentum are those within its PAW sphere, which misses much of a diffuse orbital and can take in some of a neighbour's. Places are in Å from the defect's middle. They and the axes are in the Cartesian frame of the primitive cell below. A small v is a vacancy.", "notes": ["Spin lies in the d shell of Fe. Except in high-spin d⁵ and octahedral d³, the missing orbital term can change its couplings by up to a factor of three, or even their sign."], "structure_in_HSE06": {"in_words": "One Zn lies on a 4-fold site of Ga, with 4 O at 1.92 to 1.96 Å. One Fe lies on a 6-fold site of Ga, with 6 O at 1.88 to 2.17 Å. Those two atoms are 3.27 Å apart.", "atoms_as_element_x_y_z_spin": ["Zn -0.06 0.75 -1.45 0.01", "Fe 0.06 -0.75 1.45 4.29", "O 0.44 0.77 0.41 0.20", "O -1.11 2.33 -1.75 0.00", "O -1.11 -0.84 -1.73 0.00", "O 1.35 0.75 -2.81 0.00", "O 0.41 -2.33 0.33 0.13", "O -1.89 -0.78 1.17 0.10", "O 1.98 -0.79 2.23 0.08", "O -0.10 0.77 2.96 0.07", "O -0.10 -2.33 2.93 0.06"]}, "spin_on_all_atoms_by_element": {"HSE06": {"Fe": 4.29, "Ga": 0.03, "O": 0.68, "Zn": 0.01}, "DD-PBE0": {"Fe": 4.3, "Ga": 0.03, "O": 0.66, "Zn": 0.01}, "r²SCAN": {"Fe": 4.17, "Ga": 0.04, "O": 0.78, "Zn": 0.01}, "PBEsol": {"Fe": 4.03, "Ga": 0.06, "O": 0.9, "Zn": 0.02}}, "isotopes": {"⁵⁷Fe": {"I": "1/2", "γ/2π_MHz/T": 1.379, "natural_abundance_percent": 2.119, "tests_on_radicals": {"with pure d spin": {"all_electron_a_in_HSE06_MHz": -40.0, "VASP's_error_percent": {"HSE06": -3, "r²SCAN": 23, "PBEsol": 2}}}}, "⁶⁷Zn": {"I": "5/2", "γ/2π_MHz/T": 2.669, "Q_barn": 0.122, "natural_abundance_percent": 4.1, "tests_on_radicals": {"with s-like spin": {"all_electron_a_in_HSE06_MHz": 577, "VASP's_error_percent": {"HSE06": -2, "r²SCAN": -1, "PBEsol": 0}}, "VASP's_error_in_b_in_HSE06_percent": 3}}, "¹⁷O": {"I": "5/2", "γ/2π_MHz/T": -5.774, "Q_barn": -0.0256, "natural_abundance_percent": 0.038, "tests_on_radicals": {"with s-like spin": {"all_electron_a_in_HSE06_MHz": -275, "VASP's_error_percent": {"HSE06": 3, "r²SCAN": 15, "PBEsol": 6}}, "with pure p spin": {"all_electron_a_in_HSE06_MHz": -58.8, "VASP's_error_percent": {"HSE06": 5, "r²SCAN": 69, "PBEsol": 19}}, "VASP's_error_in_b_in_HSE06_percent": 2}}, "⁶⁹Ga": {"I": "3/2", "γ/2π_MHz/T": 10.248, "Q_barn": 0.171, "natural_abundance_percent": 60.108, "tests_on_radicals": {"with s-like spin": {"all_electron_a_in_HSE06_MHz": 1783, "VASP's_error_percent": {"HSE06": -1, "r²SCAN": -3, "PBEsol": 0}}, "with pure p spin": {"all_electron_a_in_HSE06_MHz": -310, "VASP's_error_percent": {"HSE06": 22, "r²SCAN": 31, "PBEsol": 5}}, "VASP's_error_in_b_in_HSE06_percent": -2}}}, "about_the_shells": "No symmetry was imposed on the runs. The approximate point group has those of the crystal's operations that keep the nearby atoms within 0.07 Å (0.2 Å in a flexible network, if its bonds match), and the main spins and their couplings within 15%, in HSE06 or on a mesh if one was run. Spins and tensors are averaged over it, since the supercell and its k-point often have less symmetry than the defect. Where they split like nuclei by more than that, the group found is too low. A shell is the nuclei of one element that lie about as far from the defect's middle and whose principal values match within about 5% of the largest, by symmetry or by chance. Its values are their mean, and its place, neighbours and axis are those of one of them. Only the defect's own atoms, those with the most spin and the most strongly coupled are given, and none that lies nearly as close to the defect's image in the next cell. The values are for one frozen structure, whose spin can be gathered on fewer atoms than ESR finds. A real centre that hops or tunnels between like distortions shows their average, and one on another of the host's sites may differ.", "approximate_point_group": "C1", "shells": [{"nucleus": "⁵⁷Fe", "count": 1, "role": "the defect's own and the one with the most spin in HSE06", "place_Å": "0.06 -0.75 1.45", "neighbours": "6 O at 1.88 to 2.17 Å", "spin_on_each_atom": {"HSE06": 4.287, "DD-PBE0": 4.3, "r²SCAN": 4.173, "PBEsol": 4.027}, "spin_in_its_sphere_in_HSE06": {"s": 0.014, "p": 0.025, "d": 4.208}, "isotropic_a_MHz": {"HSE06": -20.1, "DD-PBE0": -20.4, "r²SCAN": -15.8, "PBEsol": -15.5}, "core's_part_of_a_in_HSE06_MHz": -29.7, "axial_b_MHz": {"HSE06": 0.08, "DD-PBE0": 0.08, "r²SCAN": 0.11, "PBEsol": 0.15}, "principal_values_in_HSE06_MHz": [-20.2, -20.1, -19.9], "axis_of_b_in_HSE06": "-0.05 0.93 0.36"}, {"nucleus": "⁶⁷Zn", "count": 1, "role": "the defect's own", "place_Å": "-0.06 0.75 -1.45", "from_the_nearest_atom_with_the_most_spin_Å": 3.27, "neighbours": "4 O at 1.92 to 1.96 Å", "spin_on_each_atom": {"HSE06": 0.008, "DD-PBE0": 0.007, "r²SCAN": 0.012, "PBEsol": 0.017}, "spin_in_its_sphere_in_HSE06": {"s": 0.001, "p": 0.003, "d": 0.004}, "isotropic_a_MHz": {"HSE06": 0.91, "DD-PBE0": 0.88, "r²SCAN": 1.13, "PBEsol": 1.81}, "axial_b_MHz": {"HSE06": 0.25, "DD-PBE0": 0.25, "r²SCAN": 0.33, "PBEsol": 0.42}, "principal_values_in_HSE06_MHz": [1.41, 0.73, 0.58], "axis_of_b_in_HSE06": "0.24 -0.04 0.97", "quadrupole_coupling_eQVzz/h_MHz": {"HSE06": 6.93, "DD-PBE0": 6.94, "r²SCAN": 6.76, "PBEsol": 6.7}, "η_in_HSE06": 0.47}, {"nucleus": "¹⁷O", "count": 1, "place_Å": "-1.89 -0.78 1.17", "from_the_nearest_atom_with_the_most_spin_Å": 1.97, "neighbours": "2 Ga at 1.83 Å and 1 Fe at 1.97 Å", "spin_on_each_atom": {"HSE06": 0.1, "DD-PBE0": 0.098, "r²SCAN": 0.114, "PBEsol": 0.13}, "spin_in_its_sphere_in_HSE06": {"s": 0.009, "p": 0.074}, "isotropic_a_MHz": {"HSE06": -15.8, "DD-PBE0": -15.7, "r²SCAN": -18.1, "PBEsol": -17.2}, "core's_part_of_a_in_HSE06_MHz": 2.38, "axial_b_MHz": {"HSE06": -1.96, "DD-PBE0": -1.97, "r²SCAN": -1.89, "PBEsol": -1.58}, "principal_values_in_HSE06_MHz": [-19.7, -15.0, -12.6], "axis_of_b_in_HSE06": "0.99 0.01 0.12", "quadrupole_coupling_eQVzz/h_MHz": {"HSE06": 5.99, "DD-PBE0": 5.98, "r²SCAN": 5.75, "PBEsol": 5.66}, "η_in_HSE06": 0.2}, {"nucleus": "¹⁷O", "count": 1, "place_Å": "0.44 0.77 0.41", "from_the_nearest_atom_with_the_most_spin_Å": 1.88, "neighbours": "1 Fe at 1.88 Å, 1 Ga at 1.89 Å and 1 Zn at 1.93 Å", "spin_on_each_atom": {"HSE06": 0.2, "DD-PBE0": 0.197, "r²SCAN": 0.227, "PBEsol": 0.256}, "spin_in_its_sphere_in_HSE06": {"s": 0.009, "p": 0.162}, "isotropic_a_MHz": {"HSE06": -13.7, "DD-PBE0": -13.8, "r²SCAN": -16.5, "PBEsol": -12.7}, "core's_part_of_a_in_HSE06_MHz": 5.5, "axial_b_MHz": {"HSE06": -2.52, "DD-PBE0": -2.53, "r²SCAN": -2.42, "PBEsol": -1.91}, "principal_values_in_HSE06_MHz": [-18.8, -13.3, -9.08], "quadrupole_coupling_eQVzz/h_MHz": {"HSE06": 3.24, "DD-PBE0": 3.25, "r²SCAN": 2.98, "PBEsol": 2.82}, "η_in_HSE06": 0.5}, {"nucleus": "¹⁷O", "count": 1, "place_Å": "0.41 -2.33 0.33", "from_the_nearest_atom_with_the_most_spin_Å": 1.97, "neighbours": "2 Ga at 1.84 to 1.94 Å and 1 Fe at 1.97 Å", "spin_on_each_atom": {"HSE06": 0.129, "DD-PBE0": 0.127, "r²SCAN": 0.147, "PBEsol": 0.167}, "spin_in_its_sphere_in_HSE06": {"s": 0.008, "p": 0.1}, "isotropic_a_MHz": {"HSE06": -12.9, "DD-PBE0": -12.9, "r²SCAN": -15.2, "PBEsol": -12.9}, "core's_part_of_a_in_HSE06_MHz": 3.35, "axial_b_MHz": {"HSE06": -2.51, "DD-PBE0": -2.51, "r²SCAN": -2.51, "PBEsol": -2.18}, "principal_values_in_HSE06_MHz": [-17.9, -11.6, -9.14], "axis_of_b_in_HSE06": "-0.26 0.82 0.51", "quadrupole_coupling_eQVzz/h_MHz": {"HSE06": 4.35, "DD-PBE0": 4.35, "r²SCAN": 4.1, "PBEsol": 3.99}, "η_in_HSE06": 0.68}, {"nucleus": "¹⁷O", "count": 1, "place_Å": "1.98 -0.79 2.23", "from_the_nearest_atom_with_the_most_spin_Å": 2.07, "neighbours": "3 Ga at 1.86 to 2.08 Å and 1 Fe at 2.07 Å", "spin_on_each_atom": {"HSE06": 0.081, "DD-PBE0": 0.08, "r²SCAN": 0.089, "PBEsol": 0.097}, "spin_in_its_sphere_in_HSE06": {"s": 0.006, "p": 0.064}, "isotropic_a_MHz": {"HSE06": -9.86, "DD-PBE0": -9.86, "r²SCAN": -11.3, "PBEsol": -10.1}, "core's_part_of_a_in_HSE06_MHz": 2.13, "axial_b_MHz": {"HSE06": -2.9, "DD-PBE0": -2.88, "r²SCAN": -3.06, "PBEsol": -3.0}, "principal_values_in_HSE06_MHz": [-15.7, -7.1, -6.83], "axis_of_b_in_HSE06": "0.91 -0.02 0.42", "quadrupole_coupling_eQVzz/h_MHz": {"HSE06": -2.8, "DD-PBE0": -2.79, "r²SCAN": -2.72, "PBEsol": -2.76}, "η_in_HSE06": 0.45}, {"nucleus": "¹⁷O", "count": 1, "place_Å": "-0.10 0.77 2.96", "from_the_nearest_atom_with_the_most_spin_Å": 2.15, "neighbours": "3 Ga at 1.85 to 2.09 Å and 1 Fe at 2.15 Å", "spin_on_each_atom": {"HSE06": 0.066, "DD-PBE0": 0.065, "r²SCAN": 0.074, "PBEsol": 0.081}, "spin_in_its_sphere_in_HSE06": {"s": 0.006, "p": 0.052}, "isotropic_a_MHz": {"HSE06": -9.31, "DD-PBE0": -9.28, "r²SCAN": -10.7, "PBEsol": -10.0}, "core's_part_of_a_in_HSE06_MHz": 1.69, "axial_b_MHz": {"HSE06": -2.61, "DD-PBE0": -2.6, "r²SCAN": -2.75, "PBEsol": -2.7}, "principal_values_in_HSE06_MHz": [-14.5, -6.81, -6.6], "axis_of_b_in_HSE06": "0.00 0.75 0.66", "quadrupole_coupling_eQVzz/h_MHz": {"HSE06": -2.69, "DD-PBE0": -2.68, "r²SCAN": -2.59, "PBEsol": -2.64}, "η_in_HSE06": 0.46}, {"nucleus": "⁶⁹Ga", "count": 1, "place_Å": "0.06 2.27 1.50", "from_the_nearest_atom_with_the_most_spin_Å": 3.02, "neighbours": "6 O at 1.89 to 2.09 Å", "spin_on_each_atom": {"HSE06": 0.005, "DD-PBE0": 0.005, "r²SCAN": 0.006, "PBEsol": 0.009}, "spin_in_its_sphere_in_HSE06": {"s": 0.002, "p": 0.003, "d": 0.001}, "isotropic_a_MHz": {"HSE06": 7.53, "DD-PBE0": 7.38, "r²SCAN": 9.83, "PBEsol": 13.8}, "axial_b_MHz": {"HSE06": 0.86, "DD-PBE0": 0.85, "r²SCAN": 0.89, "PBEsol": 0.99}, "principal_values_in_HSE06_MHz": [9.25, 6.92, 6.44], "axis_of_b_in_HSE06": "-0.08 0.97 0.23", "quadrupole_coupling_eQVzz/h_MHz": {"HSE06": -13.0, "DD-PBE0": -13.1, "r²SCAN": -12.0, "PBEsol": -11.2}, "η_in_HSE06": 0.79}], "agreement_between_methods": {"about": "Each is against HSE06. The overlap is 1 − Σ|s − s′|/Σ(|s| + |s′|) over all atoms, and is 1 where their spins are the same. The counts and the mean are over the shells above that have a principal value of 5 MHz or more in HSE06, and the mean is of the changes' sizes, in the principal value whose axis lies nearest to that of HSE06's largest. DD-PBE0 has nearly HSE06's share of exact exchange in this host, so their agreement is little test.", "DD-PBE0": {"overlap_of_the_atoms'_spins": 1.0, "shells_with_the_same_sign_of_a": "7 of 7", "same_strongest_shell": true, "mean_change_in_the_largest_principal_value_percent": 1}, "r²SCAN": {"overlap_of_the_atoms'_spins": 0.98, "shells_with_the_same_sign_of_a": "7 of 7", "same_strongest_shell": false, "mean_change_in_the_largest_principal_value_percent": 15}, "PBEsol": {"overlap_of_the_atoms'_spins": 0.95, "shells_with_the_same_sign_of_a": "7 of 7", "same_strongest_shell": false, "mean_change_in_the_largest_principal_value_percent": 17}}, "host_crystal": {"space_group": "C2/m", "primitive_cell_Å": ["0.0000 3.0398 0.0000", "-1.3888 0.0000 5.6410", "6.1283 -1.5199 0.0022"], "supercell_matrix": [[-2, -2, -1], [-4, 1, 0], [1, -1, -2]], "nearest_image_Å": 12.6}, "run_times": ["a rough start in PBEsol or PBEsol+U, an HSE06 relaxation, and the couplings in HSE06 and then in the three other methods, in VASP (170 atoms): 6,456 s on 32 vCPUs (Intel Xeon)."]}